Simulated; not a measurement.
{"formula": "Mg3HgSe4", "space_group": "P-43m", "property": "point defect", "of": {"defect": "Mg on Hg's site"}, "method": {"name": "r²SCAN+rVV10 supercell at one k-point, searched from several starting structures in PBEsol, corrected for its size, and set against HSE06's band edges", "program": "VASP 6.6.1, with our DFT code for the band edges and the permittivity, and pydefect 0.10.1 for the correction"}, "notes": ["Charges from +2 to −2 were calculated, in a supercell of 48 atoms whose images lie 10.4 Å apart. There, at one mean-value k-point, away from Γ, VASP relaxed 16 defect structures with PBEsol, and then, with r²SCAN+rVV10, the best at each charge that the defect held. A relaxation stops, often at its first step in the second functional, once it is predicted to gain under 4 meV more in the first or 8 meV in the second, and that gain is counted. One that runs out of steps may have up to 50 meV left. The size correction (after Kumagai and Oba) uses a static permittivity of 9.2.", "An electron that might trap itself beside it wasn't sought. Only the nearest neighbours are listed, so longer bonds may be left out.", "The remaining notes are on the crystal's structure and ground state.", "The gap in r²SCAN+rVV10 is typically 20 to 30% too narrow, by our tests.", "With spin–orbit coupling a gap in r²SCAN+rVV10 is usually too narrow, so it needn't be nearer the real one than the gap without."], "caution": "Some of these results are doubtful; see the notes after them.", "structure": {"cell": {"a": 5.979}, "sites": [["Mg", "3c", 0, 0.5, 0.5], ["Hg", "1a", 0, 0, 0], ["Se", "4e", 0.2575, 0.2575, 0.2575]], "relaxed_in": "r²SCAN+rVV10", "starting_structure": "a calculated one, made by putting other elements into a structure from the Materials Project or the Crystallography Open Database and relaxing it with the learned potential PET-OMat"}, "values": {"host_band_gap_eV": 2.33, "stable_charges": [0], "transition_levels": [], "formation_energy_with_fermi_level_at_valence_band_top_eV": {"+2": 0.86, "0": -0.06}, "formation_energy_with_fermi_level_in_mid_gap_eV": -0.06, "growth_for_these_energies": {"favours_the_defect": "most", "chemical_potentials_from_elements_at_0_K_eV": {"Mg": -2.44, "Hg": 0.0}, "in_equilibrium_with": ["the phases into which the crystal would decompose, in its place", "solid HgSe from the Materials Project", "solid MgSe from the Materials Project"]}}, "ground_state": {"method": "r²SCAN+rVV10", "program": "our DFT code", "energy_above_hull_meV_per_atom": 31, "magnetic_order": "none"}, "notes_on_the_results": {"notes": ["Aligned by the mean electrostatic potential, HSE06's valence-band top lies 0.31 eV below r²SCAN+rVV10's, and its conduction-band bottom 0.19 eV above r²SCAN+rVV10's, whose gap is 1.83 eV with the supercell's settings. These values leave out spin–orbit coupling, which narrows the ground state's gap by 0.12 eV. Unless it is said below, a deep level stays put while those edges move, so its depth changes by that edge's shift.", "The defect is neutral at every Fermi level, with no level in the gap. No positive state was found to be stable in the gap (though the crossing (+2/0) lies only 0.46 eV inside the valence band).", "At a charge of 0, it has 4 Se at 2.56 Å, where Hg had 4 Se at 2.67 Å.", "These energies put the crystal 31 meV per atom above its competing phases of other formulas, so it is taken as level with them, which narrows the chemical potentials' range or fixes them.", "When neutral it costs about nothing, so it mixes freely with the host.", "Another form of this crystal is 1 meV per atom lower, so this one may be unstable to a distortion that this supercell can't hold."], "on_the_method": {"known_error": "This sort of defect wasn't checked systematically, but donors' levels deeper than 0.1 eV were 0.4 eV from measured ones on average, and anion vacancies' 0.6 eV; formation energies were 0.5 eV off for Schottky and Frenkel pairs, nearly all in halides, and a like calculation of neutral oxygen vacancies was 0.8 eV off."}}, "run_times": {"this_property": ["Our DFT code, r²SCAN single point, 2 runs (8 atoms): 7 s (54 k-points) and 8 s (256 k-points) on 4 vCPUs.", "Our DFT code, r²SCAN single point with band energies, 2 runs (8 atoms, 54 k-points): 6 s (bands at 2 k-points) and 9 s (bands at 19 k-points) on 4 vCPUs.", "Our DFT code, HSE06 single point (8 atoms, 54 k-points): 16 s on 16 vCPUs (AMD EPYC).", "Our DFT code, r²SCAN single point with band energies (8 atoms, 5×5×5 k-mesh, bands at 4 k-points): 8 s on 4 vCPUs (Intel Xeon 6975P-C).", "Our DFT code, r²SCAN DFPT Γ-point phonons, permittivity and Born charges with their ground state (8 atoms, 5×5×5 k-mesh, further k-points of its own for the field's response): 93 s on 4 vCPUs (Intel Xeon 6975P-C).", "pydefect, finite-size charge corrections, 17 runs: 2 to 4 s each on 4 vCPUs (AMD EPYC), summing to 53 s.", "Its runs, timed or not, include those on the perfect crystal, and any on an element, but not those behind its hull of competing phases."]}}